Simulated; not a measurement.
{"material": "amorphous SiO₂/largely crystalline HfO₂ with an oxide layer of 50% Ga and 50% Sc", "family": "dipole layers between amorphous silica and largely crystalline hafnia", "design": {"dopant": "Ga", "codopant": "Sc", "share": 50}, "added_cations_1e14_per_cm2": {"Ga": 3.63, "Sc": 3.63}, "method": "Learned potentials made this structure. NEP89 quenched the two films, and PET-MAD relaxed them, and then, with every mass set to 25 u, melted the middle of the stack at 5000 K, held it at 3200 K for 4.5 ps, cooled it to 1400 K in 9 ps and then to 100 K, and relaxed it. r²SCAN at 500 eV (PAW, Γ point, dipole correction) then relaxed it for up to 12 steps, towards 0.12 eV/Å. Atoms tagged 0 stayed where the potentials put them, and those tagged 2 moved as one body. The undoped stacks' and crystalline oxides' values were calculated beforehand in the DFT code, with the same PAW files. A threshold shift is the vacuum step of a blank, which is the same stack with a layer of HfO₂, less this stack's.", "check_against_measurements": "This method missed its check: for six elements, differences between mean shifts were 0.32 V off, where 0.25 was allowed and predicting no change gives 0.44. That supports a large change's direction, and not its size. The other quantities are unchecked. No measured shift was compared for Ga. Measured with Sc alone, in other stacks: −0.05 V for a whole film of its oxide, with fixed charge taken out (Adachi et al., ECS Transactions 11(4), 157, 2007).", "limits": "There is no silicon channel, gate metal or fixed charge, and the layer was put at the interface by hand. The potentials have no explicit long-range electrostatics. PET-MAD's energies favour large dipoles more than r²SCAN's do, so it probably exaggerates differences between layers. The slab's free faces can set its gap. The melt's height is fixed by an assumed volume for each oxide, which the added thickness mostly repeats.", "note": "This is one small glass. Its step scatters from glass to glass by 0.6 to 1.2 V, depending on the layer, so only the mean of many is a prediction. A state's shares are as the DFT code divides it among the atoms, and another division would give other shares.", "zero_of_the_shifts": "The blank only adds HfO₂ to HfO₂, which should shift nothing, yet its vacuum step lies 0.26 ± 0.05 V from that of the stack with no layer, for an unknown cause. So the zero of these shifts is unsure by about that much, and those from the blank were mostly more negative than the measured ones. This layer's mean shift is negative from the blank and positive from the stack with no layer, so the calculation doesn't show which way it moves a threshold.", "threshold_shift_of_all_cells_V": {"mean": -0.052, "standard_error": 0.061, "cells": 126, "mean_from_the_stack_with_no_layer": 0.207}, "r2SCAN": {"vacuum_step_hafnia_less_silica_eV": -2.345, "slab_gap_eV": 4.149, "highest_filled_state_shares": {"Si": 0.04, "O": 0.95, "Hf": 0.0, "Ga": 0.0, "Sc": 0.01}, "lowest_empty_state_shares": {"Si": 0.0, "O": 0.39, "Hf": 0.6, "Ga": 0.0, "Sc": 0.01}, "threshold_shift_V": 0.492, "largest_force_left_eV_per_angstrom": 0.118, "dopants": {"Ga": {"effective_coordination_number": 3.91, "oxygen_bond_angstrom": 1.859, "share_of_its_oxygens_on_Si": 0.47, "share_of_its_oxygens_on_Hf": 0.33}, "Sc": {"effective_coordination_number": 4.42, "oxygen_bond_angstrom": 2.051, "share_of_its_oxygens_on_Si": 0.44, "share_of_its_oxygens_on_Hf": 0.62}}, "Si_O_Si_bridges": 41, "oxygens_on_one_Si": 14, "O_O_bonds": 0}, "structure_from_the_learned_potentials": {"cell_angstrom": [10.5, 10.5, 29.0], "elements": "Si Si Si O O O O O Si O O O O O O O O O Si O Si O O O Si O O O O O Si O Si O O Si Si O Si Si Si O O O Si O O O Si O O Si O Si Si O O O O O O O O Si O O O Si Si O Si Si Hf O O Hf Hf O Hf O O O O O O Hf O Hf O Hf Hf O O Hf Hf O O O O Hf O O Hf O O O O Hf Hf Hf O Hf O O O O O Hf O O O O O Hf O Hf Hf O Hf O O O Hf O Hf O O O O O Hf O O O O O O O O O O Ga Ga O Ga O Sc O O Ga O Sc Sc Sc", "tags": "10100011001001011011010010101011010110001111011001101101000110010101100012212221222112122222121212221112112111221111212111212122111122222121112111111111111111111111", "positions_angstrom": [[4.925, 8.765, 11.093], [5.356, 6.507, 6.042], [4.656, 0.959, 9.724], [4.18, 5.397, 5.882], [1.628, 4.806, 5.81], [1.114, 8.47, 7.977], [3.54, 1.905, 10.436], [7.103, 3.361, 11.425], [8.049, 5.33, 6.254], [6.78, 2.412, 8.707], [1.908, 2.586, 12.496], [6.089, 2.103, 6.19], [2.906, 4.525, 8.106], [4.365, 1.965, 12.908], [0.042, 10.028, 6.178], [9.298, 2.571, 14.176], [3.925, 7.716, 11.873], [6.75, 5.894, 5.449], [2.844, 5.597, 9.346], [6.044, 9.266, 12.122], [1.043, 8.726, 6.384], [5.614, 7.875, 9.919], [2.514, 9.02, 5.825], [9.442, 9.755, 8.51], [10.431, 1.816, 9.674], [4.476, 9.098, 7.729], [2.576, 0.071, 12.093], [7.927, 3.803, 6.763], [0.428, 9.642, 13.034], [8.487, 1.21, 6.96], [0.225, 4.613, 10.516], [0.462, 0.874, 10.855], [0.017, 8.71, 9.134], [0.082, 4.618, 12.084], [3.513, 2.834, 6.169], [3.103, 1.612, 11.969], [8.55, 1.191, 14.434], [0.571, 7.324, 5.724], [4.574, 1.642, 6.542], [4.758, 7.742, 8.563], [7.255, 2.244, 10.262], [8.833, 1.882, 10.018], [4.243, 9.94, 10.211], [9.595, 0.053, 15.123], [0.358, 5.767, 6.163], [0.665, 3.223, 9.85], [0.878, 8.974, 10.483], [5.62, 6.753, 7.625], [9.351, 6.058, 8.689], [1.397, 5.664, 10.074], [9.255, 4.961, 9.853], [4.083, 9.208, 6.148], [3.848, 5.314, 10.635], [1.897, 6.068, 14.454], [9.804, 0.37, 7.382], [9.592, 7.441, 9.456], [4.896, 7.964, 5.423], [0.142, 5.61, 7.784], [4.504, 1.344, 8.147], [6.102, 1.088, 10.505], [2.838, 5.619, 13.12], [0.369, 1.413, 8.086], [4.37, 0.25, 5.724], [4.08, 6.092, 12.046], [9.456, 5.36, 5.428], [0.908, 7.279, 14.389], [3.315, 7.041, 8.729], [1.065, 10.1, 11.644], [6.585, 9.947, 13.463], [8.207, 6.273, 7.575], [3.06, 4.377, 6.482], [7.349, 2.369, 7.171], [4.418, 9.955, 16.21], [9.894, 5.179, 23.52], [6.398, 7.986, 23.576], [8.019, 10.12, 19.549], [1.148, 9.137, 23.145], [9.896, 10.428, 23.522], [8.145, 3.886, 23.149], [3.193, 1.124, 19.661], [1.146, 7.667, 21.754], [1.145, 5.142, 21.562], [2.895, 5.179, 23.516], [1.126, 6.015, 17.728], [0.826, 8.506, 17.284], [2.896, 1.303, 22.046], [9.686, 0.973, 19.951], [8.148, 9.136, 23.149], [6.393, 2.736, 23.577], [6.395, 1.3, 22.051], [1.146, 3.887, 23.144], [8.144, 2.415, 21.763], [6.384, 6.251, 19.823], [2.897, 6.553, 22.046], [8.04, 4.712, 19.465], [4.654, 10.392, 21.564], [3.775, 9.026, 18.104], [2.897, 7.989, 23.572], [4.652, 5.143, 21.564], [4.646, 3.886, 23.146], [2.798, 3.84, 19.108], [6.328, 6.413, 15.991], [2.602, 7.535, 17.243], [8.147, 7.666, 21.76], [8.246, 5.253, 13.637], [9.062, 7.751, 15.96], [8.145, 5.139, 21.566], [6.478, 7.302, 18.004], [9.896, 7.176, 17.828], [3.092, 2.142, 17.906], [4.649, 7.667, 21.758], [9.894, 1.3, 22.049], [2.875, 6.284, 19.927], [6.104, 3.735, 14.604], [3.0, 6.178, 15.671], [10.013, 3.828, 19.389], [8.145, 10.39, 21.567], [8.116, 9.658, 16.309], [6.396, 5.177, 23.523], [8.114, 5.972, 17.906], [6.231, 9.03, 16.796], [2.854, 8.852, 15.661], [1.144, 10.392, 21.562], [9.801, 2.067, 18.342], [9.899, 7.988, 23.572], [4.718, 10.227, 19.467], [4.65, 9.137, 23.147], [1.144, 2.416, 21.755], [1.198, 5.062, 19.501], [8.454, 8.554, 18.305], [6.284, 8.923, 19.494], [4.58, 6.326, 17.843], [6.398, 6.55, 22.05], [4.647, 2.417, 21.757], [9.895, 6.551, 22.048], [6.397, 10.427, 23.525], [2.898, 10.429, 23.515], [6.204, 3.763, 19.749], [2.894, 2.739, 23.57], [1.128, 2.087, 17.595], [4.542, 4.993, 19.405], [8.523, 0.505, 17.8], [9.896, 2.738, 23.574], [9.981, 6.426, 19.816], [7.366, 1.049, 15.562], [4.846, 3.552, 17.584], [3.576, 3.584, 15.123], [7.684, 0.63, 13.125], [7.973, 3.072, 18.106], [5.491, 5.716, 12.722], [7.392, 8.835, 14.332], [6.261, 2.394, 18.428], [2.401, 3.637, 13.797], [5.302, 10.39, 14.411], [6.697, 4.311, 12.93], [6.494, 1.011, 19.884], [0.75, 9.165, 14.868], [0.978, 4.658, 14.563], [5.118, 0.918, 17.844], [9.783, 4.218, 13.606], [3.481, 1.187, 16.047], [5.002, 2.075, 14.696], [4.866, 4.953, 15.944], [7.714, 6.877, 14.722]]}, "structure_after_r2SCAN": {"cell_angstrom": [10.5, 10.5, 29.0], "elements": "Si Si Si O O O O O Si O O O O O O O O O Si O Si O O O Si O O O O O Si O Si O O Si Si O Si Si Si O O O Si O O O Si O O Si O Si Si O O O O O O O O Si O O O Si Si O Si Si Hf O O Hf Hf O Hf O O O O O O Hf O Hf O Hf Hf O O Hf Hf O O O O Hf O O Hf O O O O Hf Hf Hf O Hf O O O O O Hf O O O O O Hf O Hf Hf O Hf O O O Hf O Hf O O O O O Hf O O O O O O O O O O Ga Ga O Ga O Sc O O Ga O Sc Sc Sc", "tags": "10100011001001011011010010101011010110001111011001101101000110010101100012212221222112122222121212221112112111221111212111212122111122222121112111111111111111111111", "positions_angstrom": [[4.877, 8.764, 11.07], [5.356, 6.507, 6.042], [4.634, 0.96, 9.717], [4.18, 5.397, 5.882], [1.628, 4.806, 5.81], [1.114, 8.47, 7.977], [3.517, 1.912, 10.422], [7.105, 3.342, 11.412], [8.049, 5.33, 6.254], [6.78, 2.412, 8.707], [1.852, 2.562, 12.476], [6.089, 2.103, 6.19], [2.906, 4.525, 8.106], [4.324, 2.032, 12.884], [0.042, 10.028, 6.178], [9.314, 2.548, 14.132], [3.894, 7.711, 11.866], [6.75, 5.894, 5.449], [2.85, 5.597, 9.334], [6.011, 9.273, 12.069], [1.043, 8.726, 6.384], [5.599, 7.871, 9.924], [2.514, 9.02, 5.825], [9.442, 9.755, 8.51], [10.427, 1.823, 9.662], [4.476, 9.098, 7.729], [2.578, 0.072, 12.092], [7.927, 3.803, 6.763], [0.404, 9.671, 12.987], [8.487, 1.21, 6.96], [0.234, 4.629, 10.5], [0.482, 0.875, 10.823], [0.017, 8.71, 9.134], [0.103, 4.671, 12.071], [3.513, 2.834, 6.169], [3.075, 1.623, 11.95], [8.539, 1.178, 14.363], [0.571, 7.324, 5.724], [4.574, 1.642, 6.542], [4.758, 7.742, 8.563], [7.25, 2.223, 10.252], [8.83, 1.858, 10.026], [4.199, 9.941, 10.194], [9.557, 0.027, 15.06], [0.358, 5.767, 6.163], [0.656, 3.227, 9.857], [0.894, 8.965, 10.472], [5.62, 6.753, 7.625], [9.351, 6.058, 8.689], [1.407, 5.673, 10.063], [9.256, 4.96, 9.85], [4.083, 9.208, 6.148], [3.862, 5.305, 10.613], [1.85, 6.044, 14.372], [9.804, 0.37, 7.382], [9.593, 7.44, 9.462], [4.896, 7.964, 5.423], [0.142, 5.61, 7.784], [4.504, 1.344, 8.147], [6.08, 1.086, 10.5], [2.824, 5.585, 13.072], [0.369, 1.413, 8.086], [4.37, 0.25, 5.724], [4.063, 6.087, 12.02], [9.456, 5.36, 5.428], [0.851, 7.245, 14.284], [3.315, 7.041, 8.729], [1.076, 10.105, 11.61], [6.563, 9.973, 13.382], [8.207, 6.273, 7.575], [3.06, 4.377, 6.482], [7.349, 2.369, 7.171], [4.356, 9.914, 16.078], [9.843, 5.126, 23.377], [6.346, 7.933, 23.432], [7.966, 10.083, 19.416], [1.096, 9.084, 23.002], [9.845, 10.376, 23.378], [8.093, 3.833, 23.006], [3.15, 1.092, 19.522], [1.095, 7.614, 21.611], [1.093, 5.09, 21.419], [2.843, 5.126, 23.373], [1.065, 5.982, 17.592], [0.752, 8.482, 17.158], [2.845, 1.25, 21.903], [9.634, 0.935, 19.818], [8.097, 9.083, 23.006], [6.341, 2.683, 23.433], [6.344, 1.247, 21.908], [1.094, 3.834, 23.001], [8.092, 2.362, 21.62], [6.343, 6.209, 19.689], [2.845, 6.5, 21.903], [7.999, 4.669, 19.328], [4.603, 10.339, 21.42], [3.715, 8.988, 17.981], [2.845, 7.936, 23.428], [4.6, 5.09, 21.421], [4.595, 3.834, 23.003], [2.744, 3.808, 18.975], [6.28, 6.421, 15.867], [2.526, 7.516, 17.141], [8.095, 7.613, 21.617], [8.216, 5.202, 13.584], [8.982, 7.709, 15.834], [8.094, 5.087, 21.423], [6.425, 7.264, 17.871], [9.824, 7.125, 17.676], [3.033, 2.118, 17.778], [4.597, 7.614, 21.615], [9.842, 1.248, 21.906], [2.818, 6.241, 19.785], [6.045, 3.748, 14.562], [2.952, 6.175, 15.587], [9.964, 3.776, 19.262], [8.094, 10.338, 21.423], [8.058, 9.62, 16.199], [6.344, 5.124, 23.38], [8.063, 5.92, 17.766], [6.172, 9.006, 16.684], [2.791, 8.817, 15.546], [1.093, 10.339, 21.419], [9.744, 2.023, 18.208], [9.848, 7.935, 23.429], [4.673, 10.194, 19.322], [4.598, 9.084, 23.004], [1.092, 2.363, 21.612], [1.14, 5.016, 19.355], [8.416, 8.518, 18.179], [6.231, 8.889, 19.354], [4.546, 6.281, 17.721], [6.346, 6.497, 21.907], [4.595, 2.364, 21.614], [9.844, 6.499, 21.905], [6.345, 10.374, 23.382], [2.846, 10.376, 23.372], [6.165, 3.72, 19.635], [2.842, 2.686, 23.427], [1.076, 2.058, 17.483], [4.499, 4.941, 19.27], [8.455, 0.476, 17.687], [9.845, 2.685, 23.43], [9.922, 6.373, 19.68], [7.336, 1.054, 15.47], [4.809, 3.52, 17.481], [3.508, 3.549, 15.131], [7.683, 0.63, 13.043], [7.926, 3.036, 17.979], [5.477, 5.73, 12.713], [7.351, 8.847, 14.247], [6.216, 2.362, 18.292], [2.359, 3.596, 13.781], [5.281, 10.418, 14.323], [6.658, 4.293, 12.887], [6.441, 0.975, 19.758], [0.714, 9.132, 14.789], [0.948, 4.636, 14.537], [5.088, 0.879, 17.704], [9.765, 4.193, 13.542], [3.411, 1.133, 15.948], [4.974, 2.077, 14.674], [4.811, 4.965, 15.841], [7.646, 6.866, 14.568]]}, "run_times": ["melt and quench of 2 cells with the learned potential PET-MAD, 64 runs (164 atoms): 2,582 to 6,351 s each on 4 vCPUs (AMD EPYC, Intel Xeon).", "r²SCAN relaxation, 127 runs (164 atoms): 113 to 1,102 s each on 16 vCPUs (AMD EPYC, Intel Xeon).", "HSE06 single point, 4 runs (164 atoms): 692 to 893 s each on 16 vCPUs (AMD EPYC, Intel Xeon)."]}